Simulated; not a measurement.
{"formula": "TaNbFe2", "space_group": "P4/mmm", "property": "magnetic ground state among collinear orders", "method": {"name": "r²SCAN", "program": "dft", "known_error": "On metals of V to Ni other than oxides and halides in our tests, it told rightly whether a magnet has a net moment or is an antiferromagnet in 82 of 96, made strong magnets' net moments 14% too large on average, and gave moments to 13 of 22 that have no magnetic order. Its competing phases and elements may have used any of our builds. Put on one zero, their energies agreed within 0.13 meV per atom in nine of ten, but about one magnetic run in fifty ended in another state."}, "notes": ["The moments are spins alone, and a site's is that within a sphere whose radius is about 0.4 of its atom's shortest bond.", "The values with spin–orbit coupling rest on a further run, with no atom moved and the spins started along c. All the others leave it out.", "The polarisation is averaged over about 0.1 eV.", "Moments that are too large can reverse the polarisation's sign, as they do in iron.", "r²SCAN puts the magnetic metals Cr, Fe and Co too low in energy beside many of their compounds, so one that has been made can seem unstable, most of all where that element is among its competing phases.", "In our tests r²SCAN made most magnetic metals' net moments too large, a few by over half. A weak moment can be several times too large, and even a large one may not be real."], "caution": "Some of these results are doubtful; see the notes after them.", "structure": {"cell": {"a": 3.068, "c": 6.147}, "sites": [["Ta", "1a", 0, 0, 0], ["Nb", "1b", 0, 0, 0.5], ["Fe", "2h", 0.5, 0.5, 0.2473]], "relaxed_in": "r²SCAN", "starting_structure": "a calculated one from the Alexandria database"}, "values": {"magnetic_order": "ferromagnetic", "kind_of_order_is_decided_in_this_method": true, "net_moment_μB_per_formula_unit": 2.06, "magnetisation_T": 0.42, "site_moments_μB": {"Ta": -0.35, "Nb": -0.36, "Fe": 1.69}, "spin_polarisation_at_fermi_level_percent": 63, "with_spin_orbit": {"sizes_of_spin_moments_μB": {"Ta": 0.35, "Nb": 0.36, "Fe": 1.7}, "net_spin_moment_μB_per_formula_unit": 2.07}, "without_it_on_the_same_k_points": {"sizes_of_spin_moments_μB": {"Ta": 0.35, "Nb": 0.36, "Fe": 1.7}, "net_spin_moment_μB_per_formula_unit": 2.07}, "list_of_orders": [{"order": "parallel spins", "energy_meV_per_magnetic_atom": 0}, {"order": "spins opposed in all of the Fe–Fe pairs at 3.04 Å, none at 3.07 Å and none at 3.11 Å", "energy_meV_per_magnetic_atom": 17.2}, {"order": "spins opposed in none of the Fe–Fe pairs at 3.04 Å, none at 3.07 Å and all at 3.11 Å", "energy_meV_per_magnetic_atom": 18.7}, {"order": "spins opposed in none of the Fe–Fe pairs at 3.04 Å, 1/4 at 3.07 Å and none at 3.11 Å", "energy_meV_per_magnetic_atom": 20}]}, "ground_state": {"method": "r²SCAN", "program": "dft", "energy_above_hull_meV_per_atom": 71}, "notes_on_the_results": {"notes": ["By their coarse meshes of k-points, the list's energies can be several meV off.", "The opposed moments on Ta and Nb are too small to count in the order's name, and over 0.5 μB they would make it ferrimagnetic.", "This is the lowest state found from 20 collinear starts. The list's distances and energies, per Fe, are from rougher runs with fewer k-points, on the structure relaxed from parallel spins. With the two compared states relaxed and with the full k-points, the best other state of short period (spins opposed in none of the pairs at 3.04 Å, half at 3.07 Å and none at 3.11 Å) lies 13.6 meV per Fe higher. An order that turns over less often, as with two layers up and two down, or unevenly, as with one spin in four, lies closer to parallel spins, at +7.4 meV per Fe with the full k-points, but isn't counted as the best other state. The list leaves out further states, from +22 up.", "The best other state, which lay at +22 meV per Fe in the rougher runs, has relaxed into a structure that differs from the ground state's by a strain of up to 1.8%. A start with parallel spins that is relaxed from there reaches no clearly lower form."]}}